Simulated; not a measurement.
{"formula": "KNa2MnCl6", "space_group": "P1", "property": "magnetic ground state among collinear orders", "method": {"name": "r²SCAN+U+rVV10 (U = 1.7 eV on Mn)", "program": "dft", "known_error": "On oxides and halides with a U in our tests, it told rightly whether a magnet has a net moment or is an antiferromagnet in 158 of 184, missed measured ordered moments by 0.3 μB on average, and gave an order to 10 of 11 that really have none. Its competing phases and elements may have used any of our builds. Put on one zero, their energies agreed within 0.13 meV per atom in nine of ten, but about one magnetic run in fifty ended in another state."}, "notes": ["The moments are spins alone, and a site's is that within a sphere whose radius is about 0.4 of its atom's shortest bond.", "A label such as Cl1 counts that element's sites, in the structure's order.", "In our tests on five chlorides and bromides, the gap in r²SCAN with a U was up to 1.5 eV too narrow."], "caution": "Some of these results are doubtful; see the notes after them.", "values": {"magnetic_order": "ferromagnetic", "kind_of_order_is_decided_in_this_method": false, "net_moment_μB_per_formula_unit": 4.0, "magnetisation_T": 0.18, "site_moments_μB": {"Mn": 3.8, "Cl1": -0.05, "Cl2": 0.04, "Cl3": -0.06, "Cl4": -0.04, "Cl5": 0.05, "Cl6": -0.04}, "list_of_orders": [{"order": "spins opposed in none of the Mn–Mn pairs at 6.75 Å, all at 6.80 Å and none at 7.26 Å", "energy_meV_per_magnetic_atom": -0.1}, {"order": "parallel spins", "energy_meV_per_magnetic_atom": 0}, {"order": "spins opposed in all of the Mn–Mn pairs at 6.75 Å, none at 6.80 Å and half at 7.26 Å", "energy_meV_per_magnetic_atom": 0.2}, {"order": "spins opposed in none of the Mn–Mn pairs at 6.75 Å, none at 6.80 Å and all at 7.26 Å", "energy_meV_per_magnetic_atom": 0.5}]}, "structure": {"cell": {"a": 6.749, "b": 6.801, "c": 7.25, "alpha": 65.34, "beta": 62.36, "gamma": 63.17}, "sites": [["K", "1a", 0, 0, 0], ["Na", "1a", 0.2816, 0.285, 0.1371], ["Na", "1a", 0.8129, 0.8172, 0.5836], ["Mn", "1a", 0.4799, 0.4886, 0.5508], ["Cl", "1a", 0.1113, 0.441, 0.777], ["Cl", "1a", 0.2454, 0.8591, 0.3277], ["Cl", "1a", 0.4347, 0.6662, 0.7871], ["Cl", "1a", 0.5543, 0.2654, 0.3395], ["Cl", "1a", 0.6543, 0.1144, 0.8038], ["Cl", "1a", 0.8351, 0.5678, 0.3342]], "relaxed_in": "r²SCAN+U+rVV10 (U = 1.7 eV on Mn)", "starting_structure": "a calculated one from the Alexandria database"}, "ground_state": {"method": "r²SCAN+U+rVV10", "program": "dft", "energy_above_hull_meV_per_atom": 69}, "notes_on_the_results": {"notes": ["By their coarse meshes of k-points, the list's energies can be several meV off.", "The lowest orders that were compared lie within 1 meV per magnetic atom of each other, so in this method the crystal would order only below about 10 K, if at all, unless other pairs of spins couple more strongly.", "The magnetic order is undecided, since the lowest states are too close to rank with confidence. One of them has opposed spins and no net moment, and the values are for another.", "No state is clearly lower than this one, of those found from eight collinear starts. The list's distances and energies, per Mn, are from rougher runs with fewer k-points, on the structure relaxed from parallel spins. With the full k-points, and relaxed only where that promised a gain, the best other state lies 0.1 meV per Mn lower. That is so slight that parallel spins are shown by convention. In the rougher runs, an opposed order at +0.5 meV per Mn has a gap in r²SCAN+U+rVV10 that is 0.07 eV wider than parallel spins'. The list leaves out further states, from +0.6 up.", "The electrons with a U may settle in several states, and this is the lowest that a search found in this cell."]}}